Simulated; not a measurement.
{"formula": "GaAs", "space_group": "P6_3mc", "property": "point defect", "of": {"defect": "As vacancy"}, "method": {"name": "DD-RSH-CAM supercell at one k-point, with the atoms held where r²SCAN left them after a search in PBEsol, and corrected for its size", "program": "VASP 6.6.1, with our DFT code for the band gap and the permittivities, and pydefect 0.10.1 for the correction", "known_error": "Seven anion vacancies' levels were 0.2 eV from measured ones on average."}, "notes": ["Charges from +3 to −3 were calculated, in a supercell of 48 atoms whose images lie 10.4 Å apart. There, at one mean-value k-point, away from Γ, VASP relaxed 21 defect structures with PBEsol, and then, with r²SCAN, the best at each charge that the defect held. A relaxation stops, often at its first step in the second functional, once it is predicted to gain under 4 meV more in the first or 8 meV in the second, and that gain is counted. One that runs out of steps may have up to 50 meV left. The size correction (after Kumagai and Oba) uses a static permittivity of 12.7 to 13.4 by axis."], "caution": "Some of these results are doubtful; see the notes after them.", "structure": {"cell": {"a": 3.994, "c": 6.587}, "sites": [["Ga", "2b", "1/3", "2/3", 0], ["As", "2b", "1/3", "2/3", 0.3739]], "relaxed_in": "r²SCAN", "starting_structure": "a calculated one from the Open Quantum Materials Database"}, "values": {"host_band_gap_eV": 1.52, "stable_charges": [1, -1, -3], "further_charges_may_be_stable": true, "transition_levels": [{"charges": "+1/-1", "above_valence_band_eV": 0.73, "below_conduction_band_eV": 0.79}, {"charges": "-1/-3", "above_valence_band_eV": 1.17, "below_conduction_band_eV": 0.36}]}, "ground_state": {"method": "r²SCAN", "program": "our DFT code", "energy_above_hull_meV_per_atom": 11, "magnetic_order": "none"}, "notes_on_the_results": {"notes": ["VASP then ran DD-RSH-CAM on seven of the defect's structures and on the perfect cell, with the atoms held. Those are the states that were stable in r²SCAN or might become so, and the hybrid hasn't tested any other charge. The valence-band top is the perfect cell's highest level, moved by r²SCAN's step from its k-point to the true top, and the gap of 1.5 eV is DD-RSH-CAM's by our DFT code. DD-RSH-CAM's share of exact exchange falls from 100% at short range to 9% at long range, which is the inverse of the crystal's electronic permittivity, and is half way between at 0.4 Å.", "As the Fermi level rises through the gap, the defect's charge goes from +1 to −1, then −3. (+1/−1) lies 0.73 eV above the valence-band top and 0.79 eV below the conduction-band bottom. It takes more than one electron at once, but there the charge 0 lies 0.08 eV higher, so near that a negative U isn't shown. (−1/−3) lies 1.17 eV above the valence-band top and 0.36 eV below the conduction-band bottom. It takes more than one electron at once (negative U), and there the charge −2 lies 0.21 eV higher.", "Counting from the valence-band top, the study from r²SCAN's energies, in HSE06's gap of 1.3 eV, has (+1/−1) at 0.59 eV; (−1/−3) at 0.79 eV. That puts (+1/−1) 0.75 eV and (−1/−3) 0.55 eV below HSE06's conduction-band bottom.", "At a charge of +1, its 4 nearest Ga (at first 2.45 Å away) move by up to 0.4 Å outwards and 0.5 Å inwards. At a charge of −1, its 4 nearest Ga (at first 2.45 Å away) move about 0.45 Å inwards. At a charge of −3, one Ga atom nearby moves 2.4 Å, into the empty site, and then has 3 Ga at 2.43 Å.", "At a charge of −3 it has in effect become Ga on As's site beside a vacancy of Ga. No barrier to that change was calculated, so a plain vacancy may persist, with other levels. Only the nearest neighbours are listed, so longer bonds may be left out.", "The remaining notes are on the crystal's structure and ground state.", "The crystal lies 11 meV per atom above another structure of this formula, a measured one (COD 9008845) in space group F-43m.", "At its size, the gap in r²SCAN is typically 20 to 40% too narrow, by our tests, and can be under half the real one."]}, "run_times": {"this_property": ["Our DFT code, r²SCAN DFPT permittivity and Born charges with their ground state (4 atoms, 320 k-points, 1,152-point k-mesh for the density and further k-points of its own for the field's response): 5 s on one H100 GPU.", "Our DFT code, RPA@r²SCAN dielectric matrix at one q-point with its ground state (4 atoms, 2×2×2 k-mesh, 817 empty bands, 150 eV screening cutoff): 11 s on 4 vCPUs (AMD EPYC).", "Our DFT code, DD-RSH-CAM single point (4 atoms, 196 k-points): 19 s on 16 vCPUs (AMD EPYC).", "Our DFT code, DD-RSH-CAM's screened stand-in single point with band energies (4 atoms, 196 k-points, bands at 1 k-point): 30 s on 16 vCPUs (AMD EPYC).", "Our DFT code, r²SCAN single point (4 atoms, 144 k-points): 5 s on 4 vCPUs (AMD EPYC).", "Our DFT code, HSE06 single point with band energies (4 atoms, 196 k-points, bands at 1 k-point): 20 s on 16 vCPUs (AMD EPYC).", "Our DFT code, r²SCAN single point with band energies (4 atoms, 320 k-points, bands at 4 k-points): 7 s on 4 vCPUs (AMD EPYC).", "Our DFT code, r²SCAN DFPT Γ-point phonons, permittivity and Born charges with their ground state (4 atoms, 320 k-points, 1,152-point k-mesh for the density and further k-points of its own for the field's response): 88 s on 4 vCPUs (AMD EPYC).", "pydefect, finite-size charge corrections, 30 runs: 2 to 3 s each on 4 vCPUs, summing to 75 s.", "Its runs, timed or not, include those on the perfect crystal, and the semilocal search for the defect's structures."]}}